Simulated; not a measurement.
{"title": "S in place of Si, by its depth in Si(001)-2×1, with its top layer of Ge", "sort": "surface segregation", "process": "epitaxy on Si from the vapour, or its doping, pretreatment or contamination", "equation": "S (deep) + Si (shallow) → S (shallow) + Si (deep)", "surface": "Si(001)-2×1, with its top layer of Ge: rows of dimers, eight to a cell. It is clean.", "series": [{"series": "surface segregation, as the dopant changes (crystal: Si; face: (001)-2×1; cover: none; top layers: with its top layer of Ge; where the dopant replaces only Si, whose outermost layer is the buried second one)", "what_changes": "the dopant", "here": "S"}, {"series": "surface segregation, as the top layers change (dopant: S; crystal: Si; face: (001)-2×1; cover: none)", "what_changes": "the top layers", "here": "with its top layer of Ge, where the dopant replaces only Si, whose outermost layer is the buried second one"}], "method": {"slab": "The slab has 14 atomic layers, and was built at the bulk's r²SCAN+rVV10 lattice constants. Its lowest two layers are held, as is the underside's ending of H. The top's reconstruction and cover were chosen, and weren't tested against others. The dopant was relaxed from the lattice's sites, and from those with four neighbours in the lattice also with one bond stretched. No other form, such as an interstitial, was searched for. For this record DFT relaxed all but the 64 held atoms of the slab's 256 (Ge₁₆Si₂₀₇H₃₂S), in a periodic cell of 15.37 by 15.37 Å at 90° (2.36 nm²) that is 32.5 Å high.", "dft": "Plane-wave PAW DFT in our DFT code, with a cutoff of 510 eV (around which the plane waves fade out), the single k-point (0.25, 0.25), Gaussian smearing of 0.02 eV and a dipole correction. Structures were converged on r²SCAN+rVV10's own forces, to 0.03 eV/Å unless a doubt says otherwise, by our optimiser, in which a learned potential only chooses the next point. Each energy is then a single point with a search for lower electronic states, magnetic ones included. The values in HSE06-D3(BJ), rev-vdW-DF2 and RPBE are such single points on r²SCAN+rVV10's structures, and not those methods' own minima or saddles. RPBE has no dispersion term, so can put a state that dispersion binds, as it does a large adsorbed molecule, far too high.", "search": "Each slab was relaxed by DFT from the built lattice, with no search for rebuilt forms, so a lower form may exist.", "warnings": "The optimiser's points go through the program's interface for dynamics, which can warn of a trajectory's energy whenever the search jumps to an unrelated structure. A real change of electronic state at a given structure shows against its single point, and is then listed as a doubt."}, "known_errors": ["This sort of step missed our check against measurements. Against 6 measured segregation enthalpies on Si(001) and Ge(001), r²SCAN+rVV10 was off by 0.29 eV on average (53% of their mean size), and too low in 4. On the same structures the error was 0.30 eV (53%) in HSE06-D3(BJ), 0.26 eV (47%) in rev-vdW-DF2, 0.28 eV (51%) in RPBE. Of 9 differences over 0.3 eV between those cases, r²SCAN+rVV10 had the right sign in 8, and was off by 0.39 eV (72%) on average. The references are all one laboratory's, from growth that may not have reached equilibrium, and no compound was checked.", "On our structures, mostly of non-metals, VASP's single points repeated 133 of r²SCAN+rVV10's barriers to 0.008 eV on average (1% of their mean size), and 159 reaction energies to 0.012 eV (1%). A finer k-mesh moved such values by under 0.01 eV on average (under 1%), and by 0.17 eV at most.", "Segregation energies can depend more on the k-mesh than that average, where the dopant gives a carrier. A dopant can also give its carrier to the surface's own states, and its energy then needn't have levelled off by the deep reference's layer.", "Energies are electronic ones, extrapolated to no smearing, with no zero-point, thermal or entropy terms and no spin–orbit coupling. They hold for this slab and coverage, and the slab's size wasn't varied for this case."], "doubts": ["Some of these results are doubtful; see the notes after them."], "values": [{"quantity": "segregation energy to the second atomic layer", "definition": "The neutral slab's energy with the S atom there, less that with it in the ninth atomic layer, so it's negative where the shallower site is favoured. There is one S atom to 236 Å² of the face, so neither state is the dilute bulk's. A state whose carrier was spread out was also relaxed from the structure and moments of one in which it's trapped.", "eV": {"r²SCAN+rVV10": -1.68, "HSE06-D3(BJ)": -1.9, "rev-vdW-DF2": -1.49, "RPBE": -1.52}, "agreement": "The slab's 3 methods with dispersion agree on the sign, and span 0.41 eV, or 24% of r²SCAN+rVV10's value. RPBE, without dispersion, has the same sign as r²SCAN+rVV10."}, {"quantity": "segregation energy to the third atomic layer (between the dimer rows)", "definition": "As for the value before, at this site.", "eV": {"r²SCAN+rVV10": -0.34, "HSE06-D3(BJ)": -0.44, "rev-vdW-DF2": -0.28, "RPBE": -0.34}, "agreement": "The slab's 3 methods with dispersion agree on the sign, and span 0.16 eV, or 47% of r²SCAN+rVV10's value. RPBE, without dispersion, has the same sign as r²SCAN+rVV10."}, {"quantity": "segregation energy to the third atomic layer (under a dimer row)", "definition": "As for the value before, at this site.", "eV": {"r²SCAN+rVV10": -1.19, "HSE06-D3(BJ)": -1.32, "rev-vdW-DF2": -0.92, "RPBE": -0.95}, "agreement": "The slab's 3 methods with dispersion agree on the sign, and span 0.40 eV, or 34% of r²SCAN+rVV10's value. RPBE, without dispersion, has the same sign as r²SCAN+rVV10."}, {"quantity": "segregation energy to the fourth atomic layer (between the dimer rows)", "definition": "As for the value before, at this site.", "eV": {"r²SCAN+rVV10": -0.3, "HSE06-D3(BJ)": -0.32, "rev-vdW-DF2": -0.23, "RPBE": -0.24}, "agreement": "The slab's 3 methods with dispersion agree on the sign, and span 0.09 eV, or 30% of r²SCAN+rVV10's value. RPBE, without dispersion, has the same sign as r²SCAN+rVV10."}, {"quantity": "segregation energy to the fourth atomic layer (under a dimer row)", "definition": "As for the value before, at this site.", "eV": {"r²SCAN+rVV10": -1.41, "HSE06-D3(BJ)": -1.39, "rev-vdW-DF2": -1.19, "RPBE": -1.22}, "agreement": "The slab's 3 methods with dispersion agree on the sign, and span 0.22 eV, or 16% of r²SCAN+rVV10's value. RPBE, without dispersion, has the same sign as r²SCAN+rVV10."}, {"quantity": "segregation energy to the sixth atomic layer", "definition": "As for the value before, at this site.", "eV": {"r²SCAN+rVV10": -0.17, "HSE06-D3(BJ)": -0.27, "rev-vdW-DF2": -0.06, "RPBE": -0.08}, "agreement": "The slab's 3 methods with dispersion agree on the sign, and span 0.21 eV, or 124% of r²SCAN+rVV10's value. RPBE, without dispersion, has the same sign as r²SCAN+rVV10."}], "notes": ["HSE06-D3(BJ)'s values are less sure, since the program warned of the state “S in the fourth atomic layer (between the dimer rows)”, the state “S in the sixth atomic layer” and the state “S in the ninth atomic layer” (gap may close, dispersion reference change)."], "states": {"about": "All of these are r²SCAN+rVV10's, unless a key names another method. An atom's number is its place in the cell, and a bonded neighbour is any atom within about 1.3 times the sum of the covalent radii, which at a saddle can be a mere contact. Bader's charges are left out where their basins were doubtful, and on a slab with covalent bonds between like atoms, where their signs can mislead. Löwdin's are on another scale, and are too positive by the electrons that their orbitals miss, as their mean shows. Atoms' moments are Hirshfeld's. A slab's gap and edges are those of the whole thin slab at its k-points, surface states and underside included, so they aren't the material's own. Those points omit Γ, so they can overstate even the slab's gap, and serve only to compare states. The dipole is the whole cell's, and is positive where its positive end is on top.", "each": [{"state": "S in the second atomic layer", "formula": "Ge₁₆Si₂₀₇H₃₂S", "forms_relaxed_by_dft": 6, "bonded_neighbours_Å": {"S23": "Si39 2.27, Si38 2.31, Ge7 2.56, Ge11 2.57"}, "loewdin_charges_e": {"S23": -0.02, "mean of all atoms": 0.04}, "moments_muB": {"cell": 0.0, "Ge12": -0.5, "Ge8": 0.49}, "gap_eV": {"r²SCAN+rVV10": 0.51, "HSE06-D3(BJ)": 0.82}, "band_edges_from_the_vacuum_eV": {"r²SCAN+rVV10": {"highest_filled": -5.01, "lowest_empty": -4.49}, "HSE06-D3(BJ)": {"highest_filled": -5.06, "lowest_empty": -4.25}}, "dipole_e_Å": -0.17, "positions_Å": "Ge7 8.16 3.94 24.82; Ge11 8.08 7.64 24.81; S23 7.77 5.77 23.08; Si38 5.76 5.77 21.92; Si39 9.62 5.77 21.77"}, {"state": "S in the third atomic layer (between the dimer rows)", "formula": "Ge₁₆Si₂₀₇H₃₂S", "forms_relaxed_by_dft": 3, "bonded_neighbours_Å": {"S38": "Si58 2.36, Si54 2.37, Si22 2.48, Si23 2.66"}, "loewdin_charges_e": {"S38": -0.05, "mean of all atoms": 0.04}, "moments_muB": {"cell": 0.0, "Ge9": -0.43, "Ge8": 0.38}, "gap_eV": {"r²SCAN+rVV10": 0.38, "HSE06-D3(BJ)": 0.62}, "band_edges_from_the_vacuum_eV": {"r²SCAN+rVV10": {"highest_filled": -4.87, "lowest_empty": -4.48}, "HSE06-D3(BJ)": {"highest_filled": -4.87, "lowest_empty": -4.25}}, "dipole_e_Å": -0.32, "positions_Å": "Si22 3.65 5.98 23.27; Si23 7.96 5.51 23.37; S38 5.73 5.77 21.94; Si54 5.76 3.82 20.59; Si58 5.75 7.71 20.59"}, {"state": "S in the third atomic layer (under a dimer row)", "formula": "Ge₁₆Si₂₀₇H₃₂S", "forms_relaxed_by_dft": 3, "bonded_neighbours_Å": {"S39": "Si59 2.31, Si55 2.31, Si23 2.44, Si24 2.44"}, "loewdin_charges_e": {"S39": 0.0, "mean of all atoms": 0.04}, "moments_muB": {"cell": 0.0, "Ge8": -0.5, "Ge11": 0.5}, "gap_eV": {"r²SCAN+rVV10": 0.52, "HSE06-D3(BJ)": 0.82}, "band_edges_from_the_vacuum_eV": {"r²SCAN+rVV10": {"highest_filled": -5.08, "lowest_empty": -4.56}, "HSE06-D3(BJ)": {"highest_filled": -5.14, "lowest_empty": -4.32}}, "dipole_e_Å": -0.36, "positions_Å": "Si23 7.81 5.67 23.31; Si24 11.41 5.86 23.31; S39 9.61 5.77 21.67; Si55 9.61 3.82 20.42; Si59 9.60 7.71 20.42"}, {"state": "S in the fourth atomic layer (between the dimer rows)", "formula": "Ge₁₆Si₂₀₇H₃₂S", "forms_relaxed_by_dft": 4, "bonded_neighbours_Å": {"S58": "Si74 2.39, Si75 2.40, Si42 2.52, Si38 2.54"}, "loewdin_charges_e": {"S58": -0.06, "mean of all atoms": 0.04}, "moments_muB": {"cell": 0.0, "Ge11": -0.52, "Ge6": 0.13, "Ge14": 0.11}, "gap_eV": {"r²SCAN+rVV10": 0.15, "HSE06-D3(BJ)": 0.25}, "band_edges_from_the_vacuum_eV": {"r²SCAN+rVV10": {"highest_filled": -4.71, "lowest_empty": -4.57}, "HSE06-D3(BJ)": {"highest_filled": -4.61, "lowest_empty": -4.36}}, "dipole_e_Å": -0.46, "positions_Å": "Si38 5.77 5.67 22.11; Si42 5.77 9.70 22.10; S58 5.77 7.69 20.58; Si74 3.86 7.69 19.15; Si75 7.69 7.69 19.15"}, {"state": "S in the fourth atomic layer (under a dimer row)", "formula": "Ge₁₆Si₂₀₇H₃₂S", "forms_relaxed_by_dft": 4, "bonded_neighbours_Å": {"S59": "Si75 2.28, Si76 2.29, Si43 2.33"}, "loewdin_charges_e": {"S59": -0.11, "mean of all atoms": 0.04}, "gap_eV": {"r²SCAN+rVV10": 0.35, "HSE06-D3(BJ)": 0.61}, "band_edges_from_the_vacuum_eV": {"r²SCAN+rVV10": {"highest_filled": -4.91, "lowest_empty": -4.56}, "HSE06-D3(BJ)": {"highest_filled": -4.94, "lowest_empty": -4.33}}, "dipole_e_Å": -0.43, "positions_Å": "Si43 9.58 9.60 21.79; S59 9.61 7.74 20.38; Si75 7.67 7.72 19.17; Si76 11.56 7.72 19.18"}, {"state": "S in the sixth atomic layer", "formula": "Ge₁₆Si₂₀₇H₃₂S", "forms_relaxed_by_dft": 3, "bonded_neighbours_Å": {"S87": "Si102 2.31, Si75 2.34, Si71 2.35"}, "loewdin_charges_e": {"S87": -0.08, "mean of all atoms": 0.04}, "moments_muB": {"cell": 0.0, "Si103": -0.35}, "gap_eV": {"r²SCAN+rVV10": 0.14, "HSE06-D3(BJ)": 0.22}, "band_edges_from_the_vacuum_eV": {"r²SCAN+rVV10": {"highest_filled": -4.63, "lowest_empty": -4.49}, "HSE06-D3(BJ)": {"highest_filled": -4.48, "lowest_empty": -4.26}}, "dipole_e_Å": -0.42, "positions_Å": "Si71 7.55 3.82 19.27; Si75 7.58 7.70 19.25; S87 7.48 5.76 17.95; Si102 5.68 5.76 16.49"}, {"state": "S in the ninth atomic layer", "formula": "Ge₁₆Si₂₀₇H₃₂S", "forms_relaxed_by_dft": 4, "bonded_neighbours_Å": {"S139": "Si151 2.44, Si155 2.44, Si122 2.44, Si123 2.48"}, "loewdin_charges_e": {"S139": -0.08, "mean of all atoms": 0.04}, "moments_muB": {"cell": 0.0}, "gap_eV": {"r²SCAN+rVV10": 0.09, "HSE06-D3(BJ)": 0.12}, "band_edges_from_the_vacuum_eV": {"HSE06-D3(BJ)": {"highest_filled": -4.45, "lowest_empty": -4.33}}, "dipole_e_Å": -0.65, "positions_Å": "Si122 5.69 7.69 15.15; Si123 9.70 7.68 15.21; S139 7.69 7.69 13.75; Si151 7.69 5.69 12.35; Si155 7.69 9.69 12.35"}]}, "notes_on_the_results": {"doubts": ["As DFT relaxed the state “S in the fourth atomic layer (under a dimer row)”, Ge7–Si39 formed, and Si39–S59 parted.", "The slab is bonded otherwise in the state “S in the fourth atomic layer (under a dimer row)” than in “S in the ninth atomic layer” (Ge7–Si39 formed, and Si39–S59 parted), so the energy between them includes that rebuilding.", "In the state “S in the sixth atomic layer”, S87–Si103 has opened to 2.85 Å, so the dopant doesn't have all of that site's bonds.", "In the deep reference the dopant's electrons are spread out, while with the dopant in a shallower site they're trapped on one or two other atoms. That value includes this trapping, which a hybrid tends to favour.", "The program warned of the electronic state or energy of the state “S in the sixth atomic layer” (unconfirmed state)."]}, "run_times": ["r²SCAN+rVV10 relaxation in our DFT code, with the learned potential PET-MAD choosing the steps, 42 runs (256 atoms): 157 to 1,737 s each on 16 vCPUs (AMD EPYC, Intel Xeon).", "r²SCAN+rVV10 single point in our DFT code, with a search for lower electronic states, 38 runs (256 atoms): 476 to 3,308 s each on 16 vCPUs (AMD EPYC, AMD EPYC 9755, Intel Xeon, Intel Xeon 6975P-C, Intel Xeon Platinum 8124M).", "a run of our DFT code that needed more memory, 11 runs (256 atoms): 261 to 1,330 s each on 16 vCPUs (AMD EPYC, Intel Xeon).", "r²SCAN+rVV10 single point in our DFT code, with a search for lower electronic states, 7 runs (256 atoms): 483 to 2,661 s each on 32 vCPUs (AMD EPYC, Intel Xeon).", "rev-vdW-DF2 single point in our DFT code, with a search for lower electronic states, 6 runs (256 atoms): 167 to 658 s each on 16 vCPUs (AMD EPYC, Intel Xeon).", "RPBE single point in our DFT code, with a search for lower electronic states, 7 runs (256 atoms): 298 to 937 s each on 16 vCPUs (AMD EPYC, Intel Xeon).", "HSE06-D3(BJ) single point in our DFT code, with a search for lower electronic states, 7 runs (256 atoms): 38 to 54 s each on one H100.", "r²SCAN+rVV10 relaxation in our DFT code, with the learned potential PET-MAD choosing the steps, 3 runs (256 atoms): 514 to 1,227 s each on 32 vCPUs (AMD EPYC).", "rev-vdW-DF2 single point in our DFT code, with a search for lower electronic states (256 atoms): 887 s on 32 vCPUs (AMD EPYC)."]}